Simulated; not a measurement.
{"formula": "ThMg2", "space_group": "P6_3/mmc", "property": "relaxed structure and formation energy", "method": {"name": "r²SCAN", "program": "our DFT code", "known_error": "On alloys and other crystals with few anions or none in our tests, it missed measured formation enthalpies by 0.05 eV per atom and volumes by 1.5% on average. Its competing phases and elements may have used any of our builds. Put on one zero, their energies agreed within 0.13 meV per atom in nine of ten, but about one magnetic run in fifty ended in another state."}, "notes": ["A learned potential took the relaxation's first steps, and DFT finished it. No distortion of lower symmetry was looked for, except any that an order of spins or orbitals brings, so the crystal may be unstable against one.", "The values with spin–orbit coupling rest on a further run, with no atom moved. All the others leave it out. In our tests on ThN and ThTe, the coupling raised the formation energy by 0.01 eV per atom in our DFT code, but by 0.06 and 0.03 in VASP.", "The hull is built from a list of measured and predicted phases of these elements, in the same method. Most of those were relaxed by a learned potential and then loosely by DFT, which in a few left the potential's cell as it was.", "In our tests the cohesive energies of Th to Cm missed by up to 1 eV per atom.", "The states at the Fermi level are averaged over about 0.1 eV.", "A label such as Th1 counts that element's sites, in the structure's order.", "The formation energy is relative to fcc Th and hcp Mg.", "The relaxed crystal is itself among the listed phases, one from the Materials Project.", "Thorium has no stable isotope, so this crystal is radioactive."], "structure": {"cell": {"a": 6.094, "c": 19.459}, "sites": [["Th", "4e", 0, 0, 0.0899], ["Th", "4f", "1/3", "2/3", 0.1584], ["Mg", "4f", "1/3", "2/3", 0.6263], ["Mg", "6g", 0.5, 0, 0], ["Mg", "6h", 0.8389, 0.6778, 0.25]], "relaxed_in": "r²SCAN", "before_relaxation": {"source": "a calculated one from the Materials Project", "space_group": "P6_3/mmc", "cell": {"a": 6.081, "c": 19.47}, "sites": [["Th", "4e", 0, 0, 0.0907], ["Th", "4f", "1/3", "2/3", 0.1575], ["Mg", "4f", "1/3", "2/3", 0.6261], ["Mg", "6g", 0.5, 0, 0], ["Mg", "6h", 0.8391, 0.6782, 0.25]]}}, "values": {"formation_energy_eV_per_atom": -0.003, "energy_above_hull_meV_per_atom": 3, "cohesive_energy_eV_per_atom": 3.12, "band_gap_eV": 0.0, "states_at_fermi_level_per_eV_per_atom": 0.79, "unenhanced_sommerfeld_coefficient_mJ_per_K2_per_mol_of_atoms": 1.86, "density_g_per_cm3": 5.96, "volume_Å3_per_atom": 26.08, "magnetic_order": "none", "formation_energy_with_spin_orbit_eV_per_atom": -0.009, "band_gap_with_spin_orbit_eV": 0.0, "states_at_fermi_level_with_spin_orbit_per_eV_per_atom": 0.87, "dimensions_of_bonding": 3, "is_polar": false, "nearest_neighbours_Å": {"Mg–Mg": 2.94, "Th–Th": 3.5, "Th–Mg": 3.51}, "neighbours": {"Th1": "4 Th (1 at 3.50 and 3 at 3.76 Å) and 12 Mg (6 at 3.51, 3 at 3.55 and 3 at 3.59 Å)", "Th2": "12 Mg (6 at 3.53, 3 at 3.55 and 3 at 3.57 Å) and 4 Th (1 at 3.56 and 3 at 3.76 Å)", "Mg1": "6 Mg at 3.02 Å and 6 Th (3 at 3.57 and 3 at 3.59 Å) [icosahedron]", "Mg2": "6 Mg (2 at 3.02 and 4 at 3.05 Å) and 6 Th (4 at 3.51 and 2 at 3.55 Å) [icosahedron]", "Mg3": "6 Mg (2 at 2.94, 2 at 3.02 and 2 at 3.15 Å) and 6 Th (4 at 3.53 and 2 at 3.55 Å) [icosahedron]"}, "lowest_mixture_of_other_formulas": [{"formula": "Th6Mg23", "space_group": "Fm-3m", "share_of_atoms": 0.841, "formation_energy_eV_per_atom": -0.007, "structure_is_from": "the Materials Project"}, {"formula": "Th", "share_of_atoms": 0.159}], "energy_above_that_mixture_meV_per_atom": 3}, "measured": ["Measured on ThMg2 (phase not stated): formation enthalpy -7.5 kcal/mol (298 K).", "Measured on ThMg2 (Fd-3m): volume 26.23 Å³/atom (diffraction)."], "notes_on_the_results": {"notes": ["Another structure of this formula, a measured one (COD 2310956) in space group Fd-3m, lies 1 meV per atom above the crystal, which counts as a tie, and has nearly the same volume.", "No lower state came from starting with parallel or opposed spins."]}, "run_times": {"relaxation_and_ground_state": ["Our DFT code, r²SCAN single point, 2 runs (24 atoms): 22 s (72 k-points, light settings) and 55 s (32 k-points, spin-polarised) on 4 vCPUs.", "Our DFT code, r²SCAN single point, 12 runs: from 11 s to 67 s (both of those: 24 atoms, 72 k-points, spin-polarised, light settings) on 16 vCPUs (AMD EPYC), summing to 5.5 min.", "Our DFT code, r²SCAN relaxation (24 atoms, 72 k-points, 7 steps): 26 s on 16 vCPUs (AMD EPYC).", "Our DFT code, r²SCAN single point with band energies (24 atoms, 98 k-points, bands at 63 k-points): 25 s on 16 vCPUs (AMD EPYC).", "Our DFT code, r²SCAN single point with density of states (24 atoms, 50 k-points, 400-point k-mesh for the density of states): 17 s on 16 vCPUs (AMD EPYC).", "Our DFT code, r²SCAN+SOC single point with density of states (24 atoms, 50 k-points, 400-point k-mesh for the density of states): 53 s on 16 vCPUs (AMD EPYC).", "Together these used 2.1 vCPU-hours."]}}